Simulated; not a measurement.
{"material": "amorphous Ge₃₁Sb₁₄Se₅₅", "nominal_atomic_percent": {"Ge": 31.0, "Sb": 14.0, "Se": 55.0}, "how_its_cells_were_made": "A learned potential (a NEP) cooled 6 melts of about 100 atoms (starting temperature 1200 K) at 0.7 K/ps, under 0.3 GPa, and another, PET-MAD, annealed them. VASP, in r²SCAN+rVV10 without spin, then relaxed each glass's atoms and volume at 0 K. The melts were cooled under a load, which was chosen to bring six trial glasses near their measured densities. So fast a quench leaves more disorder than a real glass has, and the composition may really crystallise or unmix.", "cell": "Number 3 of 6. One cell's values scatter about the glass's.", "atoms_in_the_cell": {"Ge": 31, "Sb": 14, "Se": 55}, "structure": {"method": "A learned potential's quench, last relaxed in r²SCAN+rVV10 by our DFT code.", "cubic_cell_side_angstrom": 14.127, "positions_angstrom": {"Ge": [[10.98, 8.14, 4.2], [1.62, 4.01, 2.82], [8.91, 1.77, 12.23], [2.23, 11.93, 6.92], [11.04, 9.81, 12.16], [4.57, 3.63, 9.98], [7.68, 8.76, 12.23], [5.57, 8.43, 8.99], [8.48, 0.94, 0.79], [4.68, 6.49, 1.68], [6.67, 1.99, 7.67], [6.7, 13.87, 4.77], [7.87, 7.67, 5.62], [13.3, 12.67, 9.25], [10.17, 8.44, 1.58], [5.9, 3.46, 12.21], [9.81, 10.95, 1.13], [8.81, 9.51, 8.78], [4.78, 3.14, 1.14], [10.08, 0.91, 8.75], [13.29, 10.94, 11.87], [2.06, 5.4, 7.9], [11.29, 3.03, 1.62], [0.37, 3.56, 4.94], [4.87, 12.13, 4.45], [11.32, 2.79, 9.67], [11.7, 1.4, 5.55], [8.73, 0.04, 3.23], [4.23, 7.76, 12.34], [9.83, 10.85, 6.78], [13.03, 5.23, 9.42]], "Sb": [[5.82, 10.68, 6.56], [13.11, 13.22, 2.5], [6.22, 8.76, 1.74], [1.77, 0.81, 10.83], [0.54, 3.77, 0.36], [1.72, 10.59, 2.73], [11.14, 5.29, 12.56], [4.13, 13.96, 13.56], [13.08, 1.36, 0.6], [1.68, 10.45, 13.1], [13.07, 10.9, 5.68], [4.47, 5.27, 5.17], [12.3, 4.97, 5.6], [5.9, 14.12, 9.41]], "Se": [[1.46, 8.73, 0.9], [3.02, 12.77, 11.35], [8.05, 3.66, 10.97], [7.36, 12.8, 6.89], [1.26, 12.62, 1.13], [11.53, 13.38, 7.78], [6.06, 1.03, 1.53], [5.61, 1.74, 5.55], [8.0, 12.0, 2.25], [4.01, 11.43, 8.33], [12.35, 5.12, 0.88], [2.74, 6.26, 3.27], [10.66, 5.07, 9.23], [5.89, 4.26, 8.04], [9.08, 3.4, 0.88], [8.97, 1.98, 6.96], [0.96, 13.68, 8.04], [14.07, 1.24, 4.78], [6.15, 4.79, 2.43], [2.41, 8.66, 11.18], [13.48, 5.98, 11.6], [7.79, 7.34, 8.04], [10.84, 3.28, 3.99], [11.45, 2.58, 12.04], [13.65, 10.37, 9.53], [2.69, 1.97, 13.07], [3.26, 2.35, 3.01], [8.19, 7.39, 0.5], [13.56, 2.95, 8.87], [6.97, 10.38, 10.06], [5.4, 9.63, 13.42], [6.06, 0.88, 12.03], [4.42, 11.14, 2.32], [11.72, 8.2, 13.81], [3.66, 5.9, 13.73], [9.35, 6.16, 4.71], [8.4, 9.87, 4.96], [12.9, 10.25, 3.2], [13.04, 6.72, 3.94], [5.85, 6.76, 10.93], [2.49, 4.84, 10.16], [11.51, 12.54, 0.51], [5.68, 7.69, 4.7], [3.5, 6.98, 6.96], [9.06, 11.01, 12.89], [13.05, 13.35, 11.51], [10.29, 8.37, 10.37], [1.25, 9.87, 6.35], [11.65, 9.0, 6.75], [10.77, 13.48, 4.4], [2.78, 13.19, 4.99], [8.84, 14.01, 10.4], [3.68, 1.52, 9.04], [14.11, 6.6, 7.83], [2.27, 3.49, 6.48]]}}, "density": {"method": "The volume that VASP's r²SCAN+rVV10 gave after the learned potential's quench.", "known_error": "It was about 4% under the measured density in 32 chalcogenide glasses and films.", "g_per_cm3": 4.89}, "thermal_conductivity": {"method": "Calculated by the harmonic theory of Allen and Feldman, in r²SCAN+rVV10 without spin, by our plane-wave PAW DFT code. That relaxed the cell's atoms again at its volume, to 0.003 eV/Å, and found its force constants by perturbation theory, at 300 eV and Γ. They were interpolated to 4×4×4 wavevectors, with the long-ranged forces of the Born charges. A mode's diffusivity sums its couplings to the others by the heat flux, and we gave that sum's delta function a Gaussian's standard deviation of 0.39 meV, which is four spacings of the lower half of the modes. The modes have Bose–Einstein statistics, and the structure is frozen at every temperature. Anharmonicity, the long free paths of sound waves, any electrons' heat and a film's interfaces are left out.", "known_error": "It usually reads low, and it failed its check on changes. For about 35 chalcogenide glasses and films at room temperature, it gave a median of about 0.75 of the measured value, and 0.6 to 1.15 for eight in ten. Most bulk selenides read about 0.7, as did Ge₂Sb₂Te₅, the best-measured film, while one laboratory's films and two Te-rich glasses mostly read high. It followed the changes among bulk Ge–Ga–Se glasses, but among like tellurides it did worse than assuming none. Other temperatures are unchecked, and many such glasses soften or crystallise below 600 K.", "at_300_k_w_per_m_k": 0.194, "along_x_y_and_z_at_300_k_w_per_m_k": [0.229, 0.144, 0.21], "by_temperature_w_per_m_k": {"100 K": 0.173, "150 K": 0.185, "200 K": 0.19, "250 K": 0.193, "300 K": 0.194, "400 K": 0.196, "500 K": 0.196, "600 K": 0.197}}, "dielectric_response": {"method": "Perturbation theory in r²SCAN+rVV10 by our DFT code, on one shifted k-point, with the ions' part from the harmonic modes at Γ. One soft mode can dominate that part in a cell.", "known_error": "These weren't checked against measurements, and defect levels in a quenched cell's gap can inflate them. In 99 chalcogenide cells the electronic constant was a median 6% above that of a method in VASP, and the static one 9%. In this cell, the program warned that the k-points may be too few for this response.", "electronic_dielectric_constant": 11.0, "static_dielectric_constant": 23.1, "mean_born_charges_e": {"Ge": 2.29, "Sb": 2.91, "Se": -2.03}}, "run_times": ["r²SCAN+rVV10 relaxation, perturbation theory with a field and Allen–Feldman sums in our DFT code (100 atoms): 923 s on 16 vCPUs (AMD EPYC)."]}